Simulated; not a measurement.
{"formula": "BaZrN2", "space_group": "P4/nmm", "property": "electric field gradients and quadrupole couplings", "method": {"name": "r²SCAN", "program": "dft", "known_error": "In our tests on 74 crystals, 83 quadrupole couplings of various elements lay typically 10% from the measured ones, and within 25% four times in five, though small ones can be far off."}, "notes": ["The gradients are for atoms at rest. Vzz is the tensor's principal value of largest size. A coupling is the size of eQVzz/h, for the isotope's tabulated quadrupole moment Q (Stone, IAEA, INDC(NDS)-0833, 2021). A site's number counts its element's sites in the structure's order.", "The remaining notes are on the crystal's structure and ground state.", "The gap in r²SCAN is typically 20 to 30% too narrow, by our tests."], "caution": "The crystal's structure or ground state is in some doubt; see the notes after the results.", "values": {"sites": {"Ba": {"Vzz_1e21_V_per_m2": 8.92, "asymmetry": 0.0, "isotope": "137Ba", "quadrupole_coupling_size_MHz": 50.9, "highest_NQR_line_MHz": 25.5}, "Zr": {"Vzz_1e21_V_per_m2": 3.16, "asymmetry": 0.0, "isotope": "91Zr", "quadrupole_coupling_size_MHz": 13.5, "highest_NQR_line_MHz": 4.04}, "N1": {"Vzz_1e21_V_per_m2": 1.24, "asymmetry": 0.0, "Vzz_axis": "along c", "isotope": "14N", "quadrupole_coupling_size_MHz": 0.611, "highest_NQR_line_MHz": 0.458}, "N2": {"Vzz_1e21_V_per_m2": -2.37, "asymmetry": 0.0, "Vzz_axis": "along c (towards a neighbouring Zr)", "isotope": "14N", "quadrupole_coupling_size_MHz": 1.17, "highest_NQR_line_MHz": 0.878}}}, "structure": {"origin_choice": 2, "cell": {"a": 4.17, "c": 8.401}, "sites": [["Ba", "2c", 0.25, 0.25, 0.3481], ["Zr", "2c", 0.25, 0.25, 0.9124], ["N", "2a", 0.75, 0.25, 0], ["N", "2c", 0.25, 0.25, 0.6754]], "relaxed_in": "r²SCAN", "starting_structure": "a calculated one from the Materials Project"}, "ground_state": {"method": "r²SCAN", "program": "dft", "energy_above_hull_meV_per_atom": 0, "magnetic_order": "none"}, "notes_on_the_results": {"notes": ["By Löwdin's projections, N1's p orbital along the axis of Vzz holds 1.44 electrons, and the two across it 1.42 each on average; N2's p orbital along the axis of Vzz holds 1.39 electrons, and the two across it 1.39 each on average. These counts move charge from anions to cations, so they compare only between sites with like neighbours, and to about 0.03 electron. So small an imbalance says little about the gradient.", "The remaining notes are on the crystal's structure and ground state.", "Learned potentials relaxed some other structures of this formula and put them higher, and DFT didn't calculate them, so one may still be lower."]}, "run_times": {"this_property": ["r²SCAN single point with electric field gradients (8 atoms, 294 k-points): 7 s on 4 vCPUs (Intel Xeon).", "r²SCAN single point (8 atoms, 294 k-points): 8 s on 4 vCPUs (Intel Xeon).", "Together these used 60 vCPU-seconds."]}}